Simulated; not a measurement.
{"fragment": "acac", "formula": "C5H7O2", "abbreviations": {"acac": "acetylacetonate, C5H7O2"}, "face": "ScSi(010)", "about": "Part of a network of reactions for the thermal atomic layer deposition of ScSi on itself. The slab was cut from the crystal at rev-vdW-DF2's lattice (a = 3.975, b = 9.870, c = 3.658 Å), and is 7.6 Å thick, with its lowest 50% of atoms held and Sc and Si outermost. In rev-vdW-DF2 it had the lowest surface energy of 26 endings of 9 low-index faces that aren't polar, each in its smallest cell, at chemical potentials midway between those of the film's equilibria with its two neighbouring solids. In rev-vdW-DF2's tests of this slab with Cl, CO and an adatom, a finer k-mesh than the energies' moved an energy of adsorption by up to 0.01 eV (0.6%), a wider cell (where the site was the same) by 0.007 eV (0.3%), and more held layers by 0.02 eV (1.1%), where the percentages are of those energies' mean size. Its low work function can bring the program's warning of density in the vacuum, but 7.5 Å more vacuum moved the energies of HN(CH₃)₂, CH₃ and Br by at most 0.001 eV (0.1% of their binding).", "method": "Plane-wave PAW DFT. rev-vdW-DF2 made the structures and vibrations, from starts that learned potentials proposed, and r²SCAN+rVV10, optB88-vdW and RPBE are single points on those structures. optB88-vdW is close kin to rev-vdW-DF2, so their agreement shows little, and RPBE has no dispersion, so it binds large fragments too weakly. A star marks what is adsorbed. Each fragment is alone in its cell on a clean face, where a film that grows is crowded and rough. Energies are electronic, with no zero-point energy unless they say so. The slab is Sc32Si32, with its lowest 32 atoms held, in a cell of 1.16 nm² by 25 Å, with a dipole correction. Its k-mesh is 2×2 shifted for structures and 3×3 for energies, which are extrapolated from a Gaussian smearing of 0.2 eV. Each energy had a search for lower electronic states. rev-vdW-DF2's also tested for a magnet, and the other methods have spin only where it found one. Free molecules and solids were relaxed in rev-vdW-DF2 too, in cells and meshes of their own, and each method has one cutoff for them and the slab. Atoms count as bonded within 1.22 times the sum of their covalent radii plus 0.1 Å, and hollows of different stacking aren't told apart. Wavenumbers are with the slab held still, so by the reduced mass the stretch of a bond to one of its atoms is too low, by up to about half where that atom is much the lighter.", "search": "The learned potential PET-MAD relaxed 112 starts, which were made by docking it at random sites. It then tried 96 changes to the lowest. Another learned potential relaxed 144 more starts. DFT relaxed 5 of the proposed structures.", "known_errors": ["Against 9 binding energies of H, O and small molecules on Ru, Rh and Ir, derived from measurements, the mean absolute error was 0.33 eV (29% of the mean size) in rev-vdW-DF2, 0.49 (43%) in r²SCAN+rVV10, 0.33 (29%) in optB88-vdW and 0.29 (25%) in RPBE. In rev-vdW-DF2, all of them were too strong. RPBE's error is mostly that of NH₃ and two alkanes, which it binds too weakly or not at all. In rev-vdW-DF2, 7 differences between them of over 0.2 eV (0.61 on average) were 25% off, and 100% had the right sign. So rev-vdW-DF2 missed our pass mark (0.2 eV and 25%, with differences under 50% off and 85% right in sign). Trends between faces are barely tested. No measured case had a halogen, a precursor or a large ligand, or was on Mo or a compound.", "A random 75 early fragments were searched again, about three times as hard and from another seed. In rev-vdW-DF2 that found a state over 0.1 eV lower (3% of a mean formation energy) in 6 of them, by at most 0.8 eV. The larger ones among them had had about 50 to 65 starts on PET-MAD, where later ones have 112."], "formation_energy_eV": {"reaction": "5 CH4(g) + 2 H2O(g) → acac* + 8.5 H2(g)", "rev-vdW-DF2": 2.17, "r²SCAN+rVV10": 2.74, "optB88-vdW": 1.87, "RPBE": 4.29, "range": "2.42 eV, 87% of their mean size (0.87 eV without RPBE)", "signs": "agree"}, "in_rev-vdW-DF2": {"bonded": "O to 1 Sc (×2); C to 1 Sc (×2)", "bonds_to_the_slab_Å": {"O6–Sc(s)": [2.03], "C7–Sc(s)": [2.67], "C9–Sc(s)": [2.67], "O14–Sc(s)": [2.03]}, "own_bonds_Å": {"C1–C5": 1.51, "C5–O6": 1.32, "C5–C7": 1.4, "C7–C9": 1.45, "C9–C10": 1.52, "C9–O14": 1.32}, "bader_charge_e": -1.31, "bader_charges_e": {"C1": 0.01, "C5": 0.6, "O6": -1.21, "C7": -0.18, "C9": 0.62, "C10": -0.04, "O14": -1.17}, "work_function_eV": {"clean": 2.93, "with_it": 3.15}, "d_band_centre_of_the_bonded_atoms_when_clean_eV": 1.38, "largest_move_of_a_slab_atom_Å": 0.2, "wavenumbers_cm-1": "78 86 101 123 160 172 188 229 247 300 327 385 398 458 505 552 592 735 804 920 945 974 990 1000 1132 1222 1284 1303 1326 1339 1406 1413 1424 1432 1477 2838 2907 2910 2931 2955 3014 3030", "poses_and_their_eV_above_it_on_the_structures_mesh": [["C to 1 Sc (×4); O to 2 Sc (×2)", 0.0], ["O to 1 Sc (×2); C to 1 Sc (×2)", 0.0], ["O to 1 Sc (×2)", 0.1]], "structure_Å": "C1 0.00 0.00 3.24; H2 0.34 0.46 4.18; H3 -0.75 -0.76 3.47; H4 -0.46 0.80 2.63; C5 1.20 -0.57 2.53; O6 2.08 0.30 2.07; C7 1.39 -1.96 2.46; H8 0.59 -2.61 2.83; C9 2.64 -2.64 2.19; C10 3.96 -1.95 2.50; H11 4.78 -2.66 2.27; H12 4.07 -0.97 2.01; H13 4.03 -1.75 3.58; O14 2.69 -3.95 2.14; Sc(s) 2.48 0.94 0.19; Sc(s) 0.13 -1.71 0.12; Sc(s) 2.91 -4.37 0.17"}, "run_times": ["a search for a fragment's poses with the learned potential PET-MAD (78 atoms): 718 s on 16 vCPUs (AMD EPYC).", "relaxations with a learned potential, and not DFT (78 atoms): 21 s on one shared H100.", "rev-vdW-DF2 relaxation of a slab, 6 runs (64 to 78 atoms): 66 to 314 s each on 16 vCPUs (AMD EPYC, Intel Xeon).", "rev-vdW-DF2 single point on a slab, with a search for lower electronic states, 4 runs (64 to 78 atoms): 26 to 467 s each on 16 vCPUs (AMD EPYC, Intel Xeon).", "r²SCAN+rVV10 single point on a slab, with a search for lower electronic states, 2 runs (64 to 78 atoms): 99 to 167 s each on 16 vCPUs (AMD EPYC).", "optB88-vdW single point on a slab, with a search for lower electronic states, 2 runs (64 to 78 atoms): 34 to 40 s each on 16 vCPUs (AMD EPYC).", "RPBE single point on a slab, with a search for lower electronic states, 2 runs (64 to 78 atoms): 48 to 72 s each on 16 vCPUs (Intel Xeon).", "rev-vdW-DF2 force constants of an adsorbate by finite differences in the DFT code, 3 runs (78 atoms): 848 to 1,437 s each on 16 vCPUs (Intel Xeon)."]}